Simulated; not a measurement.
{"formula": "AgCrS2", "space_group": "R3m", "property": "magnetic ground state among collinear orders", "method": {"name": "r²SCAN", "program": "dft", "known_error": "On insulators without a U in our tests, it told rightly whether a magnet has a net moment or is an antiferromagnet in 124 of 135, missed measured ordered moments by 0.4 μB on average, and gave an order to 9 of 22 that really have none."}, "notes": ["The moments are spins alone, and a site's is that within a sphere whose radius is about 0.4 of its atom's shortest bond.", "A label such as S1 counts that element's sites, in the structure's order.", "A real form can lie above another if it is made at high pressure or temperature. DFT can also misrank two forms, as r²SCAN puts rutile above anatase, and hcp Co above bcc."], "caution": "Some of these results are doubtful; see the notes after them.", "values": {"magnetic_order": "antiferromagnetic", "kind_of_order_is_decided_in_this_method": true, "net_moment_μB_per_formula_unit": 0.0, "site_moments_μB": {"Cr": [2.76, -2.76], "S1": [0.04, -0.04], "S2": [0.08, -0.08]}, "list_of_orders": [{"order": "the ground state's order (spins opposed in none of the Cr–Cr pairs at 3.53 Å, none at 6.11 Å, none at 7.06 Å and all at 7.09 Å)", "energy_meV_per_magnetic_atom": -3.1}, {"order": "spins opposed in none of the Cr–Cr pairs at 3.53 Å, none at 6.11 Å, none at 7.06 Å and half at 7.09 Å", "energy_meV_per_magnetic_atom": -1.6}, {"order": "parallel spins", "energy_meV_per_magnetic_atom": 0}, {"order": "spins opposed in 1/3 of the Cr–Cr pairs at 3.53 Å, 2/3 at 6.11 Å, 2/3 at 7.06 Å and 1/6 at 7.09 Å", "energy_meV_per_magnetic_atom": 8.2}]}, "structure": {"cell": {"a": 3.529, "c": 20.385}, "sites": [["Ag", "3a", 0, 0, 0], ["Cr", "3a", 0, 0, 0.1536], ["S", "3a", 0, 0, 0.4207], ["S", "3a", 0, 0, 0.8816]], "relaxed_in": "r²SCAN", "starting_structure": "a measured one from the Crystallography Open Database"}, "measured": ["The measured magnetic order is antiferromagnetic, in double ferromagnetic stripes coupled antiferromagnetically, at 1.5 K, by neutron diffraction, on a powder (Damay et al., arXiv:1009.2616, 2010).", "The measured ordered moment of its Cr atoms is 2.66 μB, at 1.5 K, by neutron diffraction, on a powder (Damay et al., arXiv:1009.2616, 2010).", "A real order can be non-collinear, or repeat over a longer distance than any of the few arrangements that are calculated.", "An ordered moment that is measured by neutrons includes the orbital part, and in an antiferromagnet is lowered by zero-point fluctuations of the spins, while a calculated one is the spin within a sphere."], "ground_state": {"method": "r²SCAN", "program": "dft", "energy_above_hull_meV_per_atom": 13}, "notes_on_the_results": {"notes": ["By their coarse meshes of k-points, the list's energies can be several meV off.", "The crystal lies 13 meV per atom above another structure of this formula, one built by analogy with a form of AuCrS₂, in space group R-3m.", "Spins are parallel out to 7.06 Å, and opposed in all of the Cr–Cr pairs at 7.09 Å and in all at 7.92 Å. The spins form alternating (001) layers, 6.8 Å apart.", "This is the lowest state found from eight collinear starts. The list's distances and energies, per Cr, are from rougher runs with fewer k-points, on the structure relaxed from parallel spins. With the full k-points, and relaxed only where that promised a gain, this state lies 3.1 meV per Cr below parallel spins. The list leaves out further states, from +19.4 up.", "Without a U, the gap in r²SCAN of a compound with moments on an open d shell can be several times too narrow."]}}